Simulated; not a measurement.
{"material": "amorphous Al₀.₇Pr₀.₃O₁.₅ on 4H-SiC", "family": "amorphous insulators on GaN and silicon carbide", "design": {"channel": "4H-SiC", "host": "Al", "guest": "Pr", "share": 0.3, "nitrogen": 0}, "what": "band alignment of amorphous Al₀.₇Pr₀.₃O₁.₅ on 4H-SiC(0001)", "method": "The line-up is the mean of 10 stacks in r²SCAN, and the insulator's edges are the median of 6 vibrating cells in dielectric-dependent PBE0. All were quenched with the learned potential PET-MAD. The channel's edges are HSE06's, with spin–orbit coupling. The code is our DFT code, but for the channel's lattice and spin–orbit shift and the permittivity, which are VASP's. The interfaces are abrupt, with no interlayer. A stack has a gap if r²SCAN gives it over 0.3 eV at its one k-point. The others are averaged in, and the barriers are unsound if they are the majority. VASP is version 6.6.1, in our patched build r9 for the channel, and our patched build r10 for the permittivity. Stacks and cells of the glass are tested by their structures, with limits of our own, and those that fail are left out of the means. A stack fails if no chain of bonds leads through its insulator, if it holds a molecule of N₂, or if it partly crystallised. A cell of the glass fails for either of the last two reasons, and also counts as partly crystallised if neighbouring cations' bond-order vectors q₆ overlap by over 0.5 on average. One with a bond between two anions is also run in r²SCAN on 2×2×2 k-points, and fails unless it has a gap of at least 0.5 eV there. Any that fail several tests are counted under only one. The method's own check against measurements was made without these tests. PET-MAD gives forces in two ways, as the gradient of its energy and by a quicker direct prediction, which needn't agree with it. The glass alone was quenched with the gradient. The stacks, and the glasses in the method's own check against measurements, were quenched with the direct forces. On average, the middles of the stacks' films are 84% as dense as the glass. The optical permittivity is from r²SCAN in VASP.", "check_against_measurements": {"summary": "Barriers for holes were compared with 18 photoemission values from three groups, mostly of simple oxides on GaN. A change of insulator within one group's values was 0.63 eV off, against 1.03 eV for predicting no change, but among the metal oxides alone it was hardly better than predicting no change. Barriers for electrons failed the same check (1.6 eV off, no better than no change), and oxynitrides, the interface's own dipole and the other properties are unchecked.", "properties": {"barrier for holes": {"bar": "missed, with an error in a change of 0.63 eV, where 0.5 was allowed and predicting no change gives 1.03", "least_change_taken_as_resolved": "0.65 eV"}}, "failed": {"barrier for electrons": "an error in a change of 1.63 eV, against a bar of 0.50 and 1.60 for predicting no change"}}, "known_limit": "Against 12 measured cases on GaN and SiC, ten of this method's conduction edges were within about 0.8 eV, as often high as low. MgO's was about 3 eV too low, and that of an oxide of Al and Ti 1.5 eV too high. So a change in the barrier for electrons between insulators was no better than predicting none. Where our DFT code holds a lanthanide's 4f shell in the core, it uses pslibrary's PAW files with an added f projector. That projector was set by agreement with VASP, so a repeat in VASP isn't wholly independent.", "caveats": ["The learned potential treated Pr as La. DFT has Pr with its 4f shell in the core, so the edges leave out any 4f levels.", "By our own rule, a cell is partly crystallised if its cations' strongest Bragg peak is over half a perfect crystal's. Glassy ones have 0.15 to 0.4 of it, and some lie between.", "The hybrid's gaps of these glasses can miss those of real films by about 2 eV either way. Silica's is 9.9 eV against a measured 8.9 (Afanas'ev and Stesmans, 2000), and MgO's barriers on GaN are 2.3 eV for holes and 0.1 for electrons, against a measured 1.2 and 2.8 (Supardan and colleagues, 2019)."], "against_photoemission": "This very pair wasn't compared. In the check's Al₂O₃ on 4H-SiC, the insulator's conduction edge over the channel's valence edge is 0.82 eV below one group's measured value, and the barrier for holes is 0.71 eV above one group's measured value. This design may miss by another amount.", "percent_of_stacks_with_a_gap": 100.0, "channel_gap_ev": 3.137, "values": {"electron_barrier_ev": 1.028, "hole_barrier_ev": 2.396, "insulator_gap_ev": 6.561, "density_g_cm3": 4.199, "optical_permittivity": 3.103}, "standard_errors_of_sampling": {"electron_barrier_ev": 0.099, "hole_barrier_ev": 0.1, "insulator_gap_ev": 0.049, "density_g_cm3": 0.062, "optical_permittivity": 0.043}, "tests_of_the_structures": {"stacks": {"calculated": 10, "passed": 10}, "cells_of_the_glass": {"calculated": 6, "passed": 6}}, "definitions": "The barrier for holes is the channel's valence edge less the insulator's, and that for electrons is the insulator's conduction edge less the channel's. By our own rule, the glass's valence edge passes over one filled level for every 20 anions, which in oxides usually puts it 0.2 to 0.7 eV under the highest, and with nitrogen can put it further. Its conduction edge passes over up to as many empty levels that are spread over fewer than ten atoms.", "run_times": ["r²SCAN and HSE06 on the channel's crystal in our DFT code (8 atoms): 8 s on 16 vCPUs (Intel Xeon).", "melt and quench of the insulator on the channel with PET-MAD, 10 runs (280 atoms): 655 to 1,604 s each on 16 vCPUs (AMD EPYC, Intel Xeon).", "r²SCAN relaxation of the stack in our DFT code, 10 runs (376 atoms): 203 to 529 s each on 16 vCPUs (Intel Xeon).", "melt, quench and vibrations of the glass with PET-MAD, on its energy's gradient, 6 runs (110 atoms): 2,308 to 2,712 s each on 4 vCPUs (Intel Xeon).", "r²SCAN relaxation of the glass in our DFT code, 6 runs (110 atoms): 114 to 182 s each on 16 vCPUs (AMD EPYC).", "levels of the glass in our DFT code, once with HSE06 and twice with dielectric-dependent PBE0, 6 runs (110 atoms): 161 to 488 s each on 16 vCPUs (AMD EPYC)."]}